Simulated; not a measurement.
{"formula": "La2Ti2O7", "space_group": "P2_1", "property": "the gap and the moments in a hybrid functional", "method": {"name": "a hybrid functional, starting from the crystal as relaxed in r²SCAN", "program": "dft", "settings": {"hybrid": "B3LYP"}, "run_in": "B3LYP", "as_run": ["The DFT code calculated the crystal as relaxed in r²SCAN, with no atom moved, in B3LYP, which has 20% exact exchange at every range, with parameters fitted to molecules."], "in_general": "Bands and any moments are made self-consistent in the hybrid from the ground state's magnetic order, with atoms held and without spin–orbit coupling. The less a crystal screens, the more exact exchange it needs. In our tests against 125 nonmagnetic solids' measured gaps, HSE06 was mostly nearer where PBE0 gave under 5 eV, which averaged 0.5 too wide. PBE0 was nearer above. Beyond 6.5 eV both fell short. The DFT code gives the levels and the moments, and our own scripts find the band edges among them."}, "notes": ["The DFT code calculated the crystal as relaxed in r²SCAN, with no atom moved, in B3LYP, which has 20% exact exchange at every range, with parameters fitted to molecules."], "structure": {"cell": {"a": 7.784, "b": 5.564, "c": 13.078, "beta": 98.57}, "sites": [["La", "2a", 0.1474, 0, 0.0819], ["La", "2a", 0.2267, 0.5906, 0.4026], ["La", "2a", 0.2792, 0.0963, 0.6148], ["La", "2a", 0.3505, 0.5429, 0.8894], ["Ti", "2a", 0.0318, 0.5845, 0.6193], ["Ti", "2a", 0.0775, 0.0533, 0.8225], ["Ti", "2a", 0.4168, 0.5491, 0.1741], ["Ti", "2a", 0.4726, 0.0858, 0.379], ["O", "2a", 0.0334, 0.3308, 0.5178], ["O", "2a", 0.0297, 0.8959, 0.686], ["O", "2a", 0.0864, 0.7929, 0.9076], ["O", "2a", 0.1033, 0.3861, 0.7266], ["O", "2a", 0.1216, 0.2734, 0.9303], ["O", "2a", 0.1741, 0.6319, 0.1952], ["O", "2a", 0.2233, 0.0508, 0.3924], ["O", "2a", 0.2733, 0.6612, 0.5932], ["O", "2a", 0.3274, 0.0217, 0.8084], ["O", "2a", 0.3834, 0.2782, 0.1028], ["O", "2a", 0.4033, 0.7633, 0.0611], ["O", "2a", 0.4381, 0.4001, 0.3154], ["O", "2a", 0.476, 0.3302, 0.5197], ["O", "2a", 0.4897, 0.8919, 0.2704]], "relaxed_in": "r²SCAN", "starting_structure": "a measured one from the Crystallography Open Database"}, "values": {"band_gap_by_B3LYP_in_eV": 4.77}, "notes_on_the_results": {"notes": ["Band gap (B3LYP): 4.77 eV, indirect, from a point near k = (0, 0.18, 0) to Γ. At their nearest, the two edges' k-points lie 0.20 Å⁻¹ apart. The least direct gap is 4.79 eV, at Γ. r²SCAN's own gap is 3.31 eV, and its least direct gap is 3.33 eV. Here k is in the reciprocal axes of the conventional cell."]}, "run_times": {"this_calculation": ["B3LYP single point with band energies (44 atoms, 12 k-points, bands at 7 k-points): 2.7 min on 16 vCPUs (AMD EPYC)."]}}